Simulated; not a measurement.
{"formula": "Sr6YRh(BO3)6", "space_group": "R-3", "property": "surface energy and band edges", "of": {"face": "(3 1 -4 2)", "termination": "Sr (out of Sr2BO), with O at 0.10 Å, half a plane of O at 0.24 Å, half a plane of O at 1.05 Å, SrBO (out of Sr2BO) at 1.36 Å and SrB2O3 at 1.51 Å beneath it as cut"}, "method": {"name": "r²SCAN on a slab, with HSE06 for the band edges that are marked so", "program": "dft", "known_error": "In our tests on ten faces, ionisation energies were on average 0.4 eV off in HSE06 and 0.8 in r²SCAN, and up to 1.1 and 1.7 too low (MgO), and seven faces' affinities 0.3 and 0.4 eV off on average, and up to 0.9 and 1.2; the surface energy is untested."}, "notes": ["The band edges are the crystal's own, and leave out the face's states in the gap.", "The cut isn't flat, but goes round some atoms.", "The cut breaks 21.3 Sr–O (2.55 to 2.87 Å), 2.5 Y–O (2.27 Å) and 1.3 Rh–O (2.06 Å) bonds per nm², for the two new faces together.", "The slab is bare and stoichiometric. A learned potential (PET-OMat) chose its cut and starting positions, from which r²SCAN relaxed it, with its middle held. A reconstruction may have been missed.", "The remaining notes are on the crystal's structure and ground state.", "In our tests on compounds of Rh, Ir, Pd, Pt or Au with oxygen or a halogen, the gap in r²SCAN was typically 30 to 50% narrower than HSE06's, which may itself be too wide."], "structure": {"cell": {"a": 12.231, "c": 9.116}, "sites": [["Sr", "18f", 0.0427, 0.4708, 0.3034], ["Y", "3a", 0, 0, 0], ["Rh", "3b", 0, 0, 0.5], ["B", "18f", 0.0562, 0.1928, 0.2408], ["O", "18f", 0.0071, 0.2631, 0.1873], ["O", "18f", 0.0322, 0.8726, 0.1534], ["O", "18f", 0.0419, 0.1631, 0.3895]], "relaxed_in": "r²SCAN", "starting_structure": "a calculated one from the Materials Cloud three-dimensional crystals database, as copied in the data set Massive Atomic Diversity", "slab": {"atoms": 256, "thickness_A": 19.8, "surface_cell": {"a": 7.69, "b": 20.74, "gamma": 88.7}}}, "values": {"surface_energy_J_per_m2": 1.22, "ionisation_energy_eV": 4.84, "electron_affinity_eV": 2.04, "ionisation_energy_hse06_eV": 5.91, "electron_affinity_hse06_eV": 1.51, "gap_at_face_eV": 1.32, "filled_surface_states_above_valence_top_eV": 0.63, "empty_surface_states_below_conduction_bottom_eV": 0.85, "tensile_surface_stress_averaged_over_directions_N_per_m": 0.0, "outer_atoms_move_out_from_slab_middle_A": {"Sr": -0.27}}, "ground_state": {"method": "r²SCAN", "program": "dft", "energy_above_hull_meV_per_atom": 0, "magnetic_order": "none"}, "run_times": {"this_property": ["The learned potential PET-OMat, first guess at the structure, which DFT may not use (32 atoms): 12 s on 4 vCPUs (AMD EPYC).", "The learned potential PET-OMat, screening and relaxations of candidate slabs, 5 runs: from 10 s (at most 128 atoms) to 21 min (at most 128 atoms, 12 faces) on 16 vCPUs (AMD EPYC), summing to 45 min.", "r²SCAN relaxation in a fixed cell, 8 runs (cell with vacuum): from 1.7 min (160 atoms, 3 k-points, 9 steps) to 4.7 min (192 atoms, 6 k-points, 10 steps) on 16 vCPUs (AMD EPYC), summing to 23 min.", "r²SCAN single point, 19 runs: from 19 s (64 atoms, 24 k-points) to 10 min (192 atoms, 32 k-points, cell with vacuum) on 16 vCPUs, summing to 38 min.", "r²SCAN single point, 2 runs (32 atoms): 20 s (30 k-points) and 23 s (36 k-points) on 4 vCPUs (AMD EPYC).", "r²SCAN single point with band energies, 4 runs (cell with vacuum): from 4.3 min (192 atoms, 6 k-points, bands at 17 k-points) to 4.6 min (192 atoms, 8 k-points, bands at 14 k-points) on 16 vCPUs (AMD EPYC), summing to 18 min.", "r²SCAN single point with band energies (32 atoms, 3×3×3 k-mesh, bands at 1 k-point): 11 s on 4 vCPUs (AMD EPYC).", "HSE06 single point with band energies (32 atoms, 3×3×3 k-mesh, bands at 2 k-points): 26 s on 16 vCPUs (AMD EPYC).", "HSE06 single point, 3 runs (cell with vacuum): from 2.5 min (128 atoms, 2 k-points) to 6.0 min (160 atoms, 2 k-points) on 16 vCPUs (AMD EPYC), summing to 14 min.", "Together these used 37 vCPU-hours.", "These runs were for 6 cuts of its faces together."]}}